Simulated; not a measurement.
{"formula": "NbNiAu", "space_group": "P-6m2", "property": "electric field gradients and quadrupole couplings", "method": {"name": "r²SCAN", "program": "our DFT code", "known_error": "These runs use's own PAW data, which differ from the ground state's."}, "notes": ["The gradients are for atoms at rest. Vzz is the tensor's principal value of largest size. A coupling is the size of eQVzz/h, for the isotope's tabulated quadrupole moment Q (Stone, IAEA, INDC(NDS)-0833, 2021).", "Spin–orbit coupling is left out, which can move the gradients at and beside Au. In our tests it moved some heavy elements' by next to nothing, and Bi's in Bi₂Se₃ by over half."], "caution": "Some of these results are doubtful; see the notes after them.", "structure": {"cell": {"a": 4.386, "c": 2.708}, "sites": [["Nb", "1a", 0, 0, 0], ["Ni", "1d", "1/3", "2/3", 0.5], ["Au", "1f", "2/3", "1/3", 0.5]], "relaxed_in": "r²SCAN", "starting_structure": "a calculated one from the Alexandria database"}, "values": {"sites": {"Nb": {"Vzz_1e21_V_per_m2": 2.74, "asymmetry": 0.0, "isotope": "93Nb", "quadrupole_coupling_size_MHz": 21.2, "highest_NQR_line_MHz": 3.53}, "Ni": {"Vzz_1e21_V_per_m2": 2.6, "asymmetry": 0.0, "isotope": "61Ni", "quadrupole_coupling_size_MHz": 10.2, "highest_NQR_line_MHz": 5.1}, "Au": {"Vzz_1e21_V_per_m2": 15.1, "asymmetry": 0.0, "Vzz_axis": "along c (towards a neighbouring Au)", "isotope": "197Au", "quadrupole_coupling_size_MHz": 200, "highest_NQR_line_MHz": 100.0}}}, "ground_state": {"method": "r²SCAN", "program": "our DFT code", "energy_above_hull_meV_per_atom": 99, "magnetic_order": "none", "kind_of_order_is_decided_in_this_method": false}, "notes_on_the_results": {"notes": ["By Löwdin's projections in our DFT code, Au's d orbitals hold 9.52 electrons, and dxy + dx²−y² − (dxz + dyz)/2 − dz² is −0.04, with z along the axis of Vzz. These counts move charge from anions to cations, so they compare only between sites with like neighbours, and to about 0.03 electron. A positive imbalance makes Vzz more positive, but uneven p orbitals, which aren't counted, often outweigh it.", "The gradient at Au is less sure than the known error says. Those of linear gold(I) were 11 to 38% too small, and those of square-planar gold(III) up to 1.9 mm/s off, most of all where the measured one is near zero.", "The gradient at Ni is less sure than the known error says. In our repeats of gradients over 0.3 × 10²¹ V/m² that passed our other checks, our DFT code's and VASP's sizes differed by over a quarter at 17 of 48 sites of Ni, against 4% of the sites of most other elements.", "At Nb and Ni, a coarser mesh of k-points may change the gradient by up to a quarter, or by 0.04 × 10²¹ V/m² where it is small."]}, "run_times": {"this_property": ["Our DFT code, r²SCAN single point with electric field gradients (3 atoms, 27,716 k-points): 42 s on 4 vCPUs (AMD EPYC).", "Our DFT code, r²SCAN single point with electric field gradients on a coarser k-mesh as a check (3 atoms, 10,830 k-points): 32 s on 4 vCPUs (Intel Xeon).", "Our DFT code, r²SCAN single point (3 atoms, 5,400 k-points): 32 s on 4 vCPUs (Intel Xeon).", "Together these used 7.1 vCPU-minutes."]}}